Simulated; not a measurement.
{"formula": "TlScGeCl6", "space_group": "P312", "property": "relaxed structure and formation energy", "method": {"name": "r²SCAN+rVV10", "program": "our DFT code"}, "notes": ["A learned potential took the relaxation's first steps, and DFT finished it. No distortion of lower symmetry was looked for, except any that an order of spins or orbitals brings, so the crystal may be unstable against one.", "The values with spin–orbit coupling rest on a further run, with no atom moved. All the others leave it out. In our tests on six compounds, our DFT code and VASP differed by 0.01 eV per atom on average in the coupling's effect on the formation energy.", "The hull is built from a list of measured and predicted phases of these elements, in the same method. Most of those were relaxed by a learned potential and then loosely by DFT, which in a few left the potential's cell as it was.", "In our tests the cohesive energies of 22 transition metals missed by 0.4 eV per atom on average, and a compound carries its elements' errors in proportion.", "Without spin–orbit coupling, which lowers free atoms of Tl, Pb, Bi and Po, the cohesive energy is too high.", "Our list of phases has no other structure of this formula, so none was compared.", "The gap of a halide in r²SCAN+rVV10 is typically 25 to 35% too narrow, by our tests."], "structure": {"cell": {"a": 6.732, "c": 6.656}, "sites": [["Tl", "1a", 0, 0, 0], ["Sc", "1d", "1/3", "2/3", 0.5], ["Ge", "1f", "2/3", "1/3", 0.5], ["Cl", "6l", 0.0172, 0.3829, 0.2816]], "relaxed_in": "r²SCAN+rVV10", "before_relaxation": {"source": "a calculated one from the Alexandria database", "space_group": "P312", "cell": {"a": 6.81, "c": 7.006}, "sites": [["Tl", "1a", 0, 0, 0], ["Sc", "1d", "1/3", "2/3", 0.5], ["Ge", "1f", "2/3", "1/3", 0.5], ["Cl", "6l", 0.0186, 0.3809, 0.2927]]}}, "values": {"formation_energy_eV_per_atom": -1.686, "energy_above_hull_meV_per_atom": 41, "cohesive_energy_eV_per_atom": 3.74, "band_gap_eV": 3.2, "gap_is_direct": false, "least_direct_gap_eV": 3.31, "density_g_per_cm3": 3.4, "volume_Å3_per_atom": 29.03, "magnetic_order": "none", "formation_energy_with_spin_orbit_eV_per_atom": -1.664, "band_gap_with_spin_orbit_eV": 3.13, "least_direct_gap_with_spin_orbit_eV": 3.28, "dimensions_of_bonding": 3, "is_polar": false, "nearest_neighbours_Å": {"Sc–Cl": 2.5, "Ge–Cl": 2.65, "Tl–Cl": 3.14}, "neighbours": {"Tl": "6 Cl at 3.14 Å [TlCl₆ octahedron, angles 88 to 95°]", "Sc": "6 Cl at 2.50 Å [ScCl₆ octahedron, angles 85 to 97°]", "Ge": "6 Cl at 2.65 Å [GeCl₆ octahedron, angles 79 to 97°]", "Cl": "1 Sc at 2.50 Å, 1 Ge at 2.65 Å (Sc–Cl–Ge 98°) and 1 Tl at 3.14 Å"}, "shortest_distances_of_other_pairs_Å": {"Sc–Ge": 3.89}, "lowest_mixture_of_other_formulas": [{"formula": "TlGeCl3", "space_group": "P2_1/m", "share_of_atoms": 0.556, "formation_energy_eV_per_atom": -1.101, "structure_is_from": "Alexandria"}, {"formula": "ScCl3", "space_group": "R-3", "share_of_atoms": 0.444, "formation_energy_eV_per_atom": -2.51, "structure_is_from": "the Materials Project"}], "energy_above_that_mixture_meV_per_atom": 41}, "notes_on_the_results": {"notes": ["Through its 6 Cl, Tl shares corners with 6 Sc and 6 Ge. Through its 6 Cl, Sc shares edges with 3 Ge, and corners with 6 Tl. Through its 6 Cl, Ge shares edges with 3 Sc, and corners with 6 Tl.", "The formation energy is relative to hcp Tl, hcp Sc (ferromagnetic in r²SCAN+rVV10, unlike the real metal; the moments lower that metal by about 40 meV per Sc atom), diamond Ge and Cl₂ molecules.", "No moments survive from a start with parallel spins.", "The band gap is indirect, from Γ to a point near k = (0.22, 0.17, 0.43). The least direct gap lies at a point near k = (0, 0, 0.05). Here k is in the reciprocal axes of the conventional cell."], "on_the_method": {"known_error": "On compounds with a large volume per atom in our tests, it missed measured formation enthalpies by 0.06 eV per atom and volumes by 1.7% on average. Its competing phases and elements may have used any of our builds. Put on one zero, their energies agreed within 0.13 meV per atom in nine of ten, but about one magnetic run in fifty ended in another state."}}, "run_times": {"relaxation_and_ground_state": ["The learned potential PET-MAD, first guess at the structure, which DFT may not use (9 atoms): 10 s on 4 vCPUs (Intel Xeon).", "Our DFT code, r²SCAN+rVV10 single point, 2 runs (9 atoms): 4 s (3×3×3 k-mesh) and 21 s (4×4×4 k-mesh, spin-polarised) on 4 vCPUs.", "Our DFT code, r²SCAN+rVV10 relaxation, 2 runs (9 atoms, 4×4×4 k-mesh): 12 s (2 steps) and 15 s (8 steps) on 4 vCPUs.", "Our DFT code, r²SCAN+rVV10 relaxation (9 atoms, 150 k-points, 2 steps): 5 s on 16 vCPUs (AMD EPYC).", "Our DFT code, r²SCAN+rVV10 single point with band energies, 3 runs (9 atoms, 4×4×4 k-mesh): from 7 s (bands at 15 k-points) to 12 s (bands at 6 k-points) on 4 vCPUs, summing to 30 s.", "Our DFT code, r²SCAN+rVV10+SOC single point with band energies (9 atoms, 3×3×3 k-mesh, bands at 12 k-points): 7 s on 16 vCPUs (AMD EPYC).", "Together these used 9.3 vCPU-minutes."]}}